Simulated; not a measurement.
{"formula": "Y2RhAgC", "space_group": "P4/mmm", "property": "electric field gradients and quadrupole couplings", "method": {"name": "r²SCAN", "program": "dft", "known_error": "In our tests on 74 crystals, 83 quadrupole couplings of various elements lay typically 10% from the measured ones, and within 25% four times in five, though small ones can be far off."}, "notes": ["The gradients are for atoms at rest. Vzz is the tensor's principal value of largest size."], "caution": "Some of these results are doubtful; see the notes after them.", "structure": {"cell": {"a": 5.003, "c": 3.86}, "sites": [["Y", "2e", 0, 0.5, 0.5], ["Rh", "1a", 0, 0, 0], ["Ag", "1c", 0.5, 0.5, 0], ["C", "1b", 0, 0, 0.5]], "relaxed_in": "r²SCAN", "starting_structure": "a calculated one from the Alexandria database"}, "values": {"sites": {"Y": {"Vzz_1e21_V_per_m2": -15.0, "asymmetry": 0.41}, "Rh": {"Vzz_1e21_V_per_m2": -19.2, "asymmetry": 0.0}, "Ag": {"Vzz_1e21_V_per_m2": -3.66, "asymmetry": 0.0, "Vzz_axis": "along c"}, "C": {"Vzz_1e21_V_per_m2": -2.75, "asymmetry": 0.0}}}, "ground_state": {"method": "r²SCAN", "program": "dft", "energy_above_hull_meV_per_atom": 45, "magnetic_order": "none"}, "notes_on_the_results": {"notes": ["By Löwdin's projections, Ag's d orbitals hold 9.77 electrons, and dxy + dx²−y² − (dxz + dyz)/2 − dz² is +0.02, with z along the axis of Vzz. These counts move charge from anions to cations, so they compare only between sites with like neighbours, and to about 0.03 electron. A positive imbalance makes Vzz more positive, but uneven p orbitals, which aren't counted, often outweigh it.", "At Y, Rh and C, a coarser mesh of k-points may change the gradient by up to a quarter, or by 0.04 × 10²¹ V/m² where it is small."]}, "run_times": {"this_property": ["r²SCAN single point with electric field gradients, 2 runs (5 atoms): 15 s (1,944 k-points) and 28 s (3,840 k-points) on 4 vCPUs (AMD EPYC).", "r²SCAN single point (5 atoms, 882 k-points): 11 s on 4 vCPUs (AMD EPYC).", "Together these used 3.6 vCPU-minutes."]}}